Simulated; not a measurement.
{"formula": "Ti6RuRh5", "space_group": "Immm", "property": "plasma frequency and Fermi velocity", "method": {"name": "r²SCAN", "program": "The DFT code and BoltzTraP2 26.3.1", "known_error": "In our tests on 28 metals, its plasma frequencies missed the measured ones by 13% in the median and were mostly too high, most of all in the magnets Fe and FeSn, at 1.7 and 2.6 times the measured."}, "notes": ["BoltzTraP2 interpolated the bands from 4098 irreducible k-points. The sums over the Fermi surface are at 300 K, without spin–orbit coupling. The plasma frequency is Drude's, unscreened. All electrons are taken to have one mean free path λ, which isn't calculated. Correlations that make electrons heavier are left out."], "structure": {"cell": {"a": 4.392, "b": 6.011, "c": 13.377}, "sites": [["Ti", "4g", 0, 0.2529, 0], ["Ti", "8l", 0, 0.2463, 0.3369], ["Ru", "2b", 0, 0.5, 0.5], ["Rh", "2c", 0.5, 0.5, 0], ["Rh", "4i", 0, 0, 0.1631], ["Rh", "4j", 0.5, 0, 0.32]], "relaxed_in": "r²SCAN", "starting_structure": "a calculated one from the Alexandria database"}, "values": {"plasma_frequency_eV": 3.28, "rms_fermi_velocity_1e5_m_per_s": 2.7, "resistivity_times_mean_free_path_1e-16_ohm_m2": 13.6, "lowest_plasma_frequency_eV": 3.18, "highest_plasma_frequency_eV": 3.33, "resistivity_times_mean_free_path_along_best_axis_1e-16_ohm_m2": 13.1, "resistivity_times_mean_free_path_along_worst_axis_1e-16_ohm_m2": 14.6}, "ground_state": {"method": "r²SCAN", "program": "dft", "energy_above_hull_meV_per_atom": 36, "magnetic_order": "none"}, "notes_on_the_results": {"notes": ["The plasma frequency is 3.33 eV along b, 3.32 along a and 3.18 along c, with a root mean square of 3.28. On their own k-mesh, these sums have 0.83 states per eV and atom at the Fermi level.", "The resistivity times λ is 13.1 × 10⁻¹⁶ Ω m² along b, 13.3 along a and 14.6 along c, with a harmonic mean of 13.6."]}, "run_times": {"this_property": ["r²SCAN single point with band energies, 14 runs (12 atoms, 243 k-points): from 8 s (bands at 93 k-points) to 30 s (bands at 820 k-points) on 16 vCPUs, summing to 4.4 min.", "BoltzTraP2, band interpolation and Boltzmann transport, 4 runs (12 atoms): from 4 s (10 bands, 93 irreducible k-points) to 14 s (11 bands, 1,331 irreducible k-points) on 4 vCPUs (AMD EPYC), summing to 28 s.", "BoltzTraP2, band interpolation and Boltzmann transport (12 atoms, 11 bands, 4,098 irreducible k-points): 49 s on 32 vCPUs (AMD EPYC).", "Together these used 99 vCPU-minutes."]}}